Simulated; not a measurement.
{"formula": "Ca4GdO(BO3)3", "space_group": "Cm", "property": "the electronic and static permittivities, Born charges and optical vibrations at Γ", "method": {"name": "the dielectric response, starting from the crystal as relaxed in PBE", "program": "our DFT code", "run_in": "PBE", "as_run": ["Our DFT code calculated the response to a field and the vibrations at Γ by perturbation theory in PBE, for the relaxed crystal, in its magnetic order and averaged over that order's domains."], "by_quantity": ["birefringence: PBE, of the electrons alone, at long wavelengths; in size", "refractive index: PBE, of the electrons alone, at long wavelengths"], "in_general": "Perturbation theory gives the electronic permittivity and, except in most magnets, the Born charges. Where it can't take the ground state's functional, another stands in. Harmonic vibrations give the ions' part. Against measurements, r²SCAN's electronic permittivity was typically 5% off (HSE06's 2%), at worst 31% high or 66% low, and the top frequency 3%. Across 120 crystals, r²SCAN's static permittivity was typically 4% off below 20, and 21% above. Our DFT code gives the electrons' response and force constants. A repeat uses VASP. Our own scripts take slopes where runs give only forces or Berry phases, impose symmetry and sum rules, find the modes, and apply Gonze and Lee's formulas."}, "notes": ["Our DFT code calculated the response to a field and the vibrations at Γ by perturbation theory in PBE, for the relaxed crystal, in its magnetic order and averaged over that order's domains."], "values": {"electronic_permittivity": 3.23, "static_permittivity": 12.0, "refractive_index": 1.798, "birefringence": 0.036, "lowest_optical_vibration_at_Γ_in_cm⁻¹": 44, "highest_vibration_at_Γ_without_the_longitudinal_shift_in_cm⁻¹": 1310, "highest_vibration_at_Γ_with_the_longitudinal_shift_in_cm⁻¹": 1316}, "structure": {"cell": {"a": 8.141, "b": 16.159, "c": 3.58, "beta": 101.3}, "sites": [["Ca", "4b", 0, 0.1129, 0], ["Ca", "4b", 0.1219, 0.3183, 0.3316], ["Gd", "2a", 0.3592, 0, 0.6756], ["B", "2a", 0.7338, 0, 0.3742], ["B", "4b", 0.3071, 0.1951, 0.7531], ["O", "2a", 0.1866, 0, 0.0949], ["O", "2a", 0.5595, 0, 0.2813], ["O", "4b", 0.1499, 0.1724, 0.5556], ["O", "4b", 0.3195, 0.4255, 0.4204], ["O", "4b", 0.325, 0.27, 0.9431], ["O", "4b", 0.4447, 0.1433, 0.7558]], "relaxed_in": "PBE", "starting_structure": "a measured one from the Crystallography Open Database"}, "notes_on_the_results": {"notes": ["Electronic permittivity ε∞, with the ions held: 3.26 along b, and from 3.16 to 3.29 in the plane of a and c, with a mean of 3.23. Well below the gap and above the vibrations, the mean gives a refractive index of 1.798, and the birefringence is 0.036.", "Born charges in e, as means over directions, with their range over an element's sites: Ca +2.41 to +2.47, Gd +3.76, B +1.91 to +2.09, O −2.37 to −1.86.", "Static permittivity, with the ions free and the cell held: 13.9 along b, and from 9.78 to 12.2 in the plane of a and c, with a mean of 12.0. Of the 8.73 that the ions add to the mean, 1.41 comes from the vibration at 122 cm⁻¹ (kinetic energy 43% O, 42% Ca and 13% Gd), 1.01 from that at 220 cm⁻¹ (59% O and 33% Ca) and 0.91 from that at 294 cm⁻¹ (55% O and 37% Ca). The lowest vibration that adds 0.1 or more is at 90 cm⁻¹ (57% Gd, 22% O and 17% Ca), and adds 0.42. The polar vibrations' mean frequency, weighted by what each adds and taken over inverse squares, is 173 cm⁻¹. That leaves out those under 90 cm⁻¹, which together add only 0.09.", "Optical vibrations at Γ, without the longitudinal shift, run from 44 to 1310 cm⁻¹, and number 51. The lowest one's kinetic energy is 50% O, 29% Ca and 21% Gd, and the highest one's 70% B and 29% O. With the field that a long polar wave brings, the highest frequency in any direction is 1316 cm⁻¹."]}, "run_times": {"this_calculation": ["Our DFT code, PBE DFPT Γ-point phonons, permittivity and Born charges with their ground state (36 atoms, 24 k-points, spin-polarised): 3.1 h on 16 vCPUs (Intel Xeon)."]}}